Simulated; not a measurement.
{"title": "S (adatom) + Si (top layer) → S (top layer) + Si (adatom), on Si(001)-2×1, strained by +3.0% in its plane, with its path", "sort": "an adatom's exchange into the top layer", "process": "epitaxy on Si from the vapour, or its doping, pretreatment or contamination", "equation": "S (adatom) + Si (top layer) → S (top layer) + Si (adatom)", "surface": "Si(001)-2×1, strained by +3.0% in its plane: rows of dimers, eight to a cell. It is clean. Before the step it holds one adatom, in the lowest place that was found outside the top layer. The displaced atom ends wherever the lowest path that was found leaves it, which needn't be its own lowest place.", "series": [{"series": "an adatom's exchange into the top layer, as the dopant changes (crystal: Si; face: (001)-2×1; cover: none; strain: strained by +3.0% in its plane)", "what_changes": "the dopant", "here": "S"}, {"series": "an adatom's exchange into the top layer, as the strain changes (dopant: S; crystal: Si; face: (001)-2×1; cover: none)", "what_changes": "the strain", "here": "strained by +3.0% in its plane"}], "method": {"slab": "The slab has 7 atomic layers, and was built, before its strain, at the bulk's r²SCAN+rVV10 lattice constants. Its lowest two layers are held, as is the underside's ending of H. The top's reconstruction and cover were chosen, and weren't tested against others. For this record DFT relaxed all but the 64 held atoms of the slab's 145 (Si₁₁₂H₃₂S), in a periodic cell of 15.84 by 15.84 Å at 90° (2.51 nm²) that is 22.5 Å high.", "dft": "Plane-wave PAW DFT in our DFT code, with a cutoff of 510 eV (around which the plane waves fade out), the single k-point (0.25, 0.25), Gaussian smearing of 0.02 eV and a dipole correction. Structures were converged on r²SCAN+rVV10's own forces, to 0.03 eV/Å unless a doubt says otherwise, by our optimiser, in which a learned potential only chooses the next point. Each energy is then a single point with a search for lower electronic states, magnetic ones included. The values in HSE06-D3(BJ), rev-vdW-DF2 and RPBE are such single points on r²SCAN+rVV10's structures, and not those methods' own minima or saddles. RPBE has no dispersion term, so can put a state that dispersion binds, as it does a large adsorbed molecule, far too high.", "search": "Paths were searched with the potential PET-MAD (PET-MAD-S 1.6, learned from r²SCAN without spin), with D3(BJ) added. It relaxed 28 chains of images to 7 given ends, and found 28 paths, repeats included. 3 of the lowest paths were then tried in DFT. The record gives one that runs downhill from the gas if there is one, and otherwise the lowest, preferring those without side reactions. Each saddle has a negative curvature in DFT, and was followed down on both sides. A lower path, or another reaction altogether, may exist.", "zero_point_terms": "They are harmonic, from the vibrations of 5 atoms at and around the reacting bonds, with all the others held. Each is for r²SCAN+rVV10's own states, and needn't suit a method whose value is between others. ", "warnings": "The optimiser's points go through the program's interface for dynamics, which can warn of a trajectory's energy whenever the search jumps to an unrelated structure. A real change of electronic state at a given structure shows against its single point, and is then listed as a doubt."}, "known_errors": ["This sort of step hasn't been checked against measurements. Where 17 of our saddles' energies from the gas were set against experiments, mostly for small molecules on silicon and metals, r²SCAN+rVV10 was off by 0.38 eV on average (70% of their mean size), and too low in 16. On the same structures the error was 0.30 eV (55%) in rev-vdW-DF2, 0.28 eV (51%) in RPBE.", "In 94 random steps of this kind, a second search with two to four times the tries found a path more than 0.1 eV lower, or one with no barrier, in 6, where barriers averaged 1.0 eV. Six slower ones hadn't ended, and neither search can find a mechanism that wasn't among its routes.", "On our structures, mostly of non-metals, VASP's single points repeated 133 of r²SCAN+rVV10's barriers to 0.008 eV on average (1% of their mean size), and 159 reaction energies to 0.012 eV (1%). A finer k-mesh moved such values by under 0.01 eV on average (under 1%), and by 0.17 eV at most.", "Energies are electronic ones, extrapolated to no smearing, with no zero-point, thermal or entropy terms and no spin–orbit coupling. They hold for this slab and coverage, and the slab's size wasn't varied for this case."], "doubts": ["Some of these results are doubtful; see the notes after them."], "reacting_bonds": {"site_and_mechanism": "the S adatom takes a top Si atom's place, and pushes it out onto the surface"}, "outcome": "5 saddles were found on the path.", "values": [{"quantity": "barrier", "definition": "The energy of saddle 4 less that of intermediate 1. It's the path's largest rise from a minimum to a later saddle. In HSE06-D3(BJ) and RPBE, another of the path's saddles or minima gives a larger value, which is the one given.", "eV": null}, {"quantity": "reverse barrier", "definition": "The energy of saddle 4 less that of the path's end. It's the largest such rise on the way back from the path's end.", "eV": null}, {"quantity": "reaction energy", "definition": "The energy of the path's end less that of the surface before the step. It's negative where the step releases energy. The product is the minimum in which this path ends, and may not be the lowest.", "eV": {"r²SCAN+rVV10": 1.35, "HSE06-D3(BJ)": 1.45, "rev-vdW-DF2": 1.08, "RPBE": 1.2}, "agreement": "The slab's 3 methods with dispersion agree on the sign, and span 0.37 eV, or 27% of r²SCAN+rVV10's value. RPBE, without dispersion, has the same sign as r²SCAN+rVV10.", "zero_point_term_to_add_eV": {"r²SCAN+rVV10": -0.04}}, {"quantity": "reaction energy to the lowest product found", "definition": "The same equation's energy, to the lowest product of a separate search over sites and conformers, which a learned potential proposed and DFT relaxed. No path to that product was calculated. This case's series take this value. In it Si7 is bonded to Si8, Si4 and Si20; S145 is bonded to Si8, Si23 and Si19.", "eV": {"r²SCAN+rVV10": 0.85, "HSE06-D3(BJ)": 0.96, "rev-vdW-DF2": 0.73, "RPBE": 0.88}, "agreement": "The slab's 3 methods with dispersion agree on the sign, and span 0.23 eV, or 27% of r²SCAN+rVV10's value. RPBE, without dispersion, has the same sign as r²SCAN+rVV10."}], "notes": ["No rate is given, since the barrier or the vibrations that were calculated don't support one.", "HSE06-D3(BJ)'s values are less sure, since the program warned of the surface before the step, saddle 1, intermediate 1, saddle 2, saddle 3, saddle 4 and saddle 5 (dispersion reference change)."], "states": {"about": "All of these are r²SCAN+rVV10's, unless a key names another method. An atom's number is its place in the cell, and a bonded neighbour is any atom within about 1.3 times the sum of the covalent radii, which at a saddle can be a mere contact. Energies count from the surface before the step, with any arriving gas far away. An imaginary wavenumber is from DFT's curvature along a direction that the optimiser's model gave, so its size is a lower limit. Bader's charges are left out where their basins were doubtful, and on a slab with covalent bonds between like atoms, where their signs can mislead. Löwdin's are on another scale, and are too positive by the electrons that their orbitals miss, as their mean shows. Atoms' moments are Hirshfeld's. A slab's gap and edges are those of the whole thin slab at its k-points, surface states and underside included, so they aren't the material's own. Those points omit Γ, so they can overstate even the slab's gap, and serve only to compare states. The dipole is the whole cell's, and is positive where its positive end is on top.", "in_order": [{"state": "the surface before the step", "is": "a minimum", "energy_eV": 0.0, "bonded_neighbours_Å": {"Si8": "S145 2.19, Si7 2.31, Si24 2.38, Si20 2.38", "S145": "Si7 2.16, Si8 2.19"}, "loewdin_charges_e": {"Si8": 0.23, "S145": -0.23, "mean of all atoms": 0.04}, "gap_eV": {"r²SCAN+rVV10": 0.34, "HSE06-D3(BJ)": 0.69}, "band_edges_from_the_vacuum_eV": {"r²SCAN+rVV10": {"highest_filled": -5.24, "lowest_empty": -4.9}, "HSE06-D3(BJ)": {"highest_filled": -5.41, "lowest_empty": -4.72}}, "dipole_e_Å": -0.37}, {"state": "the path's start", "is": "a minimum", "energy_eV": 0.0}, {"state": "saddle 1", "is": "a saddle", "energy_eV": -0.02, "imaginary_wavenumber_per_cm": 74, "bonded_neighbours_Å": {"Si8": "S145 2.19, Si7 2.31, Si24 2.38, Si20 2.38", "S145": "Si7 2.15, Si8 2.19"}, "loewdin_charges_e": {"Si8": 0.23, "S145": -0.23, "mean of all atoms": 0.04}, "moments_muB": {"cell": 0.0, "Si10": -0.37, "Si9": 0.25}, "gap_eV": {"r²SCAN+rVV10": 0.39, "HSE06-D3(BJ)": 0.63}, "dipole_e_Å": -0.32}, {"state": "intermediate 1", "is": "a minimum", "energy_eV": -0.02, "bonded_neighbours_Å": {"Si8": "S145 2.19, Si7 2.31, Si24 2.38, Si20 2.38", "S145": "Si7 2.15, Si8 2.19"}, "loewdin_charges_e": {"Si8": 0.23, "S145": -0.23, "mean of all atoms": 0.04}, "gap_eV": {"r²SCAN+rVV10": 0.42, "HSE06-D3(BJ)": 0.72}, "dipole_e_Å": -0.32}, {"state": "saddle 2", "is": "a saddle", "energy_eV": 2.12, "imaginary_wavenumber_per_cm": 100, "bonded_neighbours_Å": {"Si8": "S145 2.26, Si20 2.31", "S145": "Si8 2.26, Si7 2.27, Si24 2.40"}, "loewdin_charges_e": {"Si8": 0.18, "S145": -0.09, "mean of all atoms": 0.04}, "gap_eV": {"r²SCAN+rVV10": 0.46, "HSE06-D3(BJ)": 0.75}, "dipole_e_Å": -0.36, "other_bonds_since_the_reactants": "Si24–S145 formed, and Si7–Si8 and Si8–Si24 parted"}, {"state": "intermediate 2", "is": "a minimum", "energy_eV": 1.99, "other_bonds_since_the_reactants": "Si4–Si8 and Si24–S145 formed, and Si7–Si8 and Si8–Si24 parted"}, {"state": "saddle 3", "is": "a saddle", "energy_eV": 2.14, "imaginary_wavenumber_per_cm": 113, "bonded_neighbours_Å": {"Si8": "Si20 2.30, Si4 2.40", "S145": "Si7 2.23, Si24 2.28"}, "loewdin_charges_e": {"Si8": 0.15, "S145": -0.2, "mean of all atoms": 0.04}, "gap_eV": {"r²SCAN+rVV10": 0.51, "HSE06-D3(BJ)": 0.8}, "dipole_e_Å": -0.31, "other_bonds_since_the_reactants": "Si4–Si8 and Si24–S145 formed, and Si7–Si8, Si8–Si24 and Si8–S145 parted"}, {"state": "intermediate 3", "is": "a minimum", "energy_eV": 1.7, "other_bonds_since_the_reactants": "Si4–Si8, Si20–S145 and Si24–S145 formed, and Si7–Si8, Si8–Si24 and Si8–S145 parted"}, {"state": "saddle 4", "is": "a saddle", "energy_eV": 2.33, "imaginary_wavenumber_per_cm": 90, "bonded_neighbours_Å": {"Si8": "Si4 2.23, Si20 2.63", "S145": "Si24 2.26, Si20 2.29, Si7 2.46"}, "loewdin_charges_e": {"Si8": 0.09, "S145": -0.11, "mean of all atoms": 0.04}, "gap_eV": {"r²SCAN+rVV10": 0.51, "HSE06-D3(BJ)": 0.78}, "dipole_e_Å": -0.29, "other_bonds_since_the_reactants": "Si4–Si8, Si20–S145 and Si24–S145 formed, and Si7–Si8, Si8–Si24 and Si8–S145 parted"}, {"state": "intermediate 4", "is": "a minimum", "energy_eV": 1.31, "other_bonds_since_the_reactants": "Si3–Si8, Si4–Si8, Si20–S145 and Si24–S145 formed, and Si8–Si20, Si8–Si24 and Si8–S145 parted"}, {"state": "saddle 5", "is": "a saddle", "energy_eV": 1.33, "imaginary_wavenumber_per_cm": 73, "bonded_neighbours_Å": {"Si8": "Si3 2.29, Si4 2.33, Si7 2.92", "S145": "Si20 2.30, Si24 2.35, Si7 2.40"}, "loewdin_charges_e": {"Si8": 0.14, "S145": -0.13, "mean of all atoms": 0.04}, "moments_muB": {"cell": 0.0, "Si10": -0.36, "Si9": 0.25}, "gap_eV": {"r²SCAN+rVV10": 0.2, "HSE06-D3(BJ)": 0.47}, "dipole_e_Å": -0.23, "other_bonds_since_the_reactants": "Si3–Si8, Si4–Si8, Si20–S145 and Si24–S145 formed, and Si8–Si20, Si8–Si24 and Si8–S145 parted"}, {"state": "the path's end", "is": "a minimum", "energy_eV": 1.35, "bonded_neighbours_Å": {"Si8": "Si3 2.29, Si4 2.34, Si7 2.92", "S145": "Si20 2.30, Si24 2.35, Si7 2.40"}, "loewdin_charges_e": {"Si8": 0.14, "S145": -0.13, "mean of all atoms": 0.04}, "gap_eV": {"r²SCAN+rVV10": 0.08, "HSE06-D3(BJ)": 0.38}, "dipole_e_Å": -0.28, "other_bonds_since_the_reactants": "Si3–Si8, Si4–Si8, Si20–S145 and Si24–S145 formed, and Si8–Si20, Si8–Si24 and Si8–S145 parted"}]}, "structures": {"about": "Positions in Å of the reacting groups and the atoms that hold them, with the vacuum along +z. The slab is periodic in its plane, so two bonded atoms may be printed a cell apart. The minima and saddles are r²SCAN+rVV10's.", "the path's start": "Si3 8.97 -0.06 14.34; Si4 11.18 -0.01 14.98; Si7 8.82 3.96 14.57; Si8 11.13 3.96 14.59; Si20 11.76 1.88 13.63; Si24 11.76 6.04 13.63; S145 9.94 3.96 16.42", "saddle 1": "Si3 8.97 -0.06 14.34; Si4 11.19 -0.01 14.98; Si7 8.82 3.95 14.57; Si8 11.13 3.96 14.59; Si20 11.76 1.88 13.63; Si24 11.76 6.04 13.62; S145 9.94 3.96 16.42", "saddle 2": "Si3 8.95 0.05 14.33; Si4 11.20 0.03 14.94; Si7 8.41 4.05 15.06; Si8 12.27 3.06 15.35; Si20 11.82 1.81 13.45; Si24 11.62 6.07 13.66; S145 10.60 4.59 15.26", "saddle 3": "Si3 8.76 0.03 14.31; Si4 11.03 -0.05 14.73; Si7 8.59 4.11 15.05; Si8 12.27 1.78 15.67; Si20 11.88 1.86 13.41; Si24 11.59 6.00 13.66; S145 10.81 4.30 14.97", "saddle 4": "Si3 8.86 0.10 14.32; Si4 11.13 -0.29 14.54; Si7 8.75 4.02 15.07; Si8 11.01 1.30 16.10; Si20 11.60 2.14 13.67; Si24 11.68 6.05 13.49; S145 11.17 4.17 14.65", "saddle 5": "Si3 8.59 0.01 14.70; Si4 11.18 0.18 14.87; Si7 8.86 3.79 15.10; Si8 9.67 1.25 16.30; Si20 11.76 2.03 13.48; Si24 11.70 5.94 13.53; S145 11.22 3.93 14.66", "the path's end": "Si3 8.59 0.01 14.70; Si4 11.18 0.18 14.87; Si7 8.87 3.79 15.09; Si8 9.66 1.25 16.29; Si20 11.76 2.03 13.48; Si24 11.71 5.94 13.53; S145 11.22 3.93 14.66"}, "notes_on_the_results": {"doubts": ["In at least one state a bare dimer is flat, with opposed spins, where the clean face's are buckled. ", "Another proposed path, which might be lower, came to nothing in DFT. The saddles that were found don't join the two ends.", "The single point of saddle 1 has a force of 0.47 eV/Å, where the run that made its structure had 0.02. That run had no spin, and the single point has moments.", "The single point of saddle 5 has a force of 0.45 eV/Å, where the run that made its structure had 0.02. That run had no spin, and the single point has moments."]}, "run_times": ["relaxations with the learned potential PET-MAD and D3(BJ), 5 runs (145 atoms): 93 to 173 s each on 8 vCPUs (AMD EPYC, Intel Xeon).", "r²SCAN+rVV10 relaxation in our DFT code, with the learned potential PET-MAD choosing the steps, 7 runs (145 atoms): 91 to 947 s each on 16 vCPUs (AMD EPYC, Intel Xeon).", "r²SCAN+rVV10 single point in our DFT code, with a search for lower electronic states, 18 runs (145 atoms): 220 to 1,587 s each on 16 vCPUs (AMD EPYC, AMD EPYC 9755, Intel Xeon, Intel Xeon 6975P-C, Intel Xeon Platinum 8488C).", "search for the step's paths with the learned potential PET-MAD and D3(BJ) (145 atoms): 5,318 s on 16 vCPUs (AMD EPYC).", "r²SCAN+rVV10 search for saddles and their ends in our DFT code, with the learned potential PET-MAD choosing the steps, 2 runs (145 atoms): 9,477 to 54,021 s each on 16 vCPUs (AMD EPYC, Intel Xeon).", "rev-vdW-DF2 single point in our DFT code, with a search for lower electronic states, 2 runs (145 atoms): 94 to 262 s each on 16 vCPUs (AMD EPYC 9755, Intel Xeon 6975P-C).", "RPBE single point in our DFT code, with a search for lower electronic states, 2 runs (145 atoms): 100 to 234 s each on 16 vCPUs (AMD EPYC, AMD EPYC 9755).", "HSE06-D3(BJ) single point in our DFT code, with a search for lower electronic states, 2 runs (145 atoms): 21 to 28 s each on one H100.", "rev-vdW-DF2 single points on 7 structures in our DFT code, with a search for lower electronic states (145 atoms): 2,544 s on 16 vCPUs (Intel Xeon).", "RPBE single points on 7 structures in our DFT code, with a search for lower electronic states (145 atoms): 746 s on 16 vCPUs (AMD EPYC).", "HSE06-D3(BJ) single points on 7 structures in our DFT code, with a search for lower electronic states (145 atoms): 180 s on one H100.", "r²SCAN+rVV10 force constants by finite differences in our DFT code, 8 runs (145 atoms): 300 to 954 s each on 16 vCPUs (AMD EPYC, AMD EPYC 9755, Intel Xeon)."]}